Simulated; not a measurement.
{"formula": "Cr2AsO6", "space_group": "P4_2/mnm", "property": "magnetic ground state among collinear orders", "method": {"name": "r²SCAN+U (U = 1 eV on Cr)", "program": "dft", "known_error": "On oxides and halides with a U in our tests, it told rightly whether a magnet has a net moment or is an antiferromagnet in 158 of 184, missed measured ordered moments by 0.3 μB on average, and gave an order to 10 of 11 that really have none. Its competing phases and elements may have used any of our builds. Put on one zero, their energies agreed within 0.13 meV per atom in nine of ten, but about one magnetic run in fifty ended in another state."}, "notes": ["The moments are spins alone, and a site's is that within a sphere whose radius is about 0.4 of its atom's shortest bond.", "A label such as O1 counts that element's sites, in the structure's order.", "The polarisation is averaged over about 0.1 eV."], "caution": "Some of these results are doubtful; see the notes after them.", "structure": {"cell": {"a": 4.417, "c": 8.733}, "sites": [["Cr", "4e", 0, 0, 0.334], ["As", "2a", 0, 0, 0], ["O", "4f", 0.295, 0.295, 0], ["O", "8j", 0.3091, 0.3091, 0.3404]], "relaxed_in": "r²SCAN+U (U = 1 eV on Cr)", "starting_structure": "a calculated one from the Alexandria database"}, "values": {"magnetic_order": "ferromagnetic", "kind_of_order_is_decided_in_this_method": true, "net_moment_μB_per_formula_unit": 5.0, "magnetisation_T": 0.68, "site_moments_μB": {"Cr": 2.15, "O1": -0.04, "O2": -0.05}, "spin_polarisation_at_fermi_level_percent": 100, "whole_band_gap_of_the_insulating_spin_eV": 2.55, "list_of_orders": [{"order": "parallel spins", "energy_meV_per_magnetic_atom": 0}, {"order": "spins opposed in none of the Cr–Cr pairs at 2.90 Å, 1/4 at 3.45 Å and none at 5.83 Å", "energy_meV_per_magnetic_atom": 23}, {"order": "spins opposed in all of the Cr–Cr pairs at 2.90 Å, half at 3.45 Å and none at 5.83 Å", "energy_meV_per_magnetic_atom": 32}, {"order": "spins opposed in all of the Cr–Cr pairs at 2.90 Å, none at 3.45 Å and all at 5.83 Å", "energy_meV_per_magnetic_atom": 34}]}, "ground_state": {"method": "r²SCAN+U", "program": "dft", "energy_above_hull_meV_per_atom": 8}, "notes_on_the_results": {"notes": ["By their coarse meshes of k-points, the list's energies can be several meV off.", "The crystal lies 8 meV per atom above another structure of this formula, one from our own calculations in space group P2_1.", "This is the lowest state found from 15 collinear starts. The list's distances and energies, per Cr, are from rougher runs with fewer k-points, on the structure relaxed from parallel spins. With the two compared states relaxed and with the full k-points, the best other state of short period (spins opposed in all of the pairs at 2.90 Å, none at 3.45 Å and all at 5.83 Å) lies 30 meV per Cr higher. An order that turns over less often, as with two layers up and two down, or unevenly, as with one spin in four, lies closer to parallel spins, at +17.4 meV per Cr with the full k-points, but isn't counted as the best other state. At least one more order whose period is longer than the shortest in its direction lies closer too, and isn't counted either. The list leaves out further states, from +36 up.", "The electrons with a U may settle in several states, and this is the lowest that a search found in this cell.", "It is a half-metal, with its gap in the minority spin.", "The crystal comes out as a metal with its U, which suits insulators: a U favours moments, and an order of charges or orbitals that would open a gap can be missed."]}}